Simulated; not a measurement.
{"formula": "Al2O3", "space_group": "Pbcn", "property": "point defect", "of": {"defect": "Be on Al's site"}, "method": {"name": "r²SCAN supercell at one k-point, searched from several starting structures in PBEsol, corrected for its size, and set against HSE06's band edges", "program": "VASP 6.6.1, with our DFT code for the band edges and the permittivity, and pydefect 0.10.1 for the correction", "known_error": "Twenty-four acceptors' levels were 0.26 eV from measured ones on average, and mostly too deep, and localised holes were up to 0.8 eV too deep; formation energies were 0.5 eV off for Schottky and Frenkel pairs, nearly all in halides, and a like calculation of neutral oxygen vacancies was 0.8 eV off."}, "notes": ["Charges from +3 to −1 were calculated, in a supercell of 80 atoms whose images lie 9.6 Å apart. There, at one mean-value k-point, away from Γ, VASP relaxed 17 defect structures with PBEsol, and then, with r²SCAN, the best at each charge that the defect held. A relaxation stops, often at its first step in the second functional, once it is predicted to gain under 4 meV more in the first or 8 meV in the second, and that gain is counted. One that runs out of steps may have up to 50 meV left. The size correction (after Kumagai and Oba) uses a static permittivity of 9.9 to 13.8 by axis.", "The remaining notes are on the crystal's structure and ground state.", "The gap in r²SCAN is typically 20 to 30% too narrow, by our tests."], "caution": "Some of these results are doubtful; see the notes after them.", "structure": {"cell": {"a": 7.018, "b": 4.798, "c": 4.939}, "sites": [["Al", "8d", 0.1093, 0.2479, 0.031], ["O", "4c", 0, 0.9501, 0.25], ["O", "8d", 0.1541, 0.393, 0.3981]], "relaxed_in": "r²SCAN", "starting_structure": "a calculated one from the Materials Project"}, "values": {"host_band_gap_eV": 7.49, "stable_charges": [1, 0, -1], "further_charges_may_be_stable": true, "transition_levels": [{"charges": "+1/0", "above_valence_band_eV": null, "below_conduction_band_eV": null}, {"charges": "0/-1", "above_valence_band_eV": 2.1, "below_conduction_band_eV": 5.39, "kind": "hole localised at the defect"}], "formation_energy_with_fermi_level_at_valence_band_top_eV": {"+1": 3.49, "0": 3.87, "-1": 5.97}, "formation_energy_with_fermi_level_in_mid_gap_eV": 2.23, "growth_for_these_energies": {"favours_the_defect": "most", "chemical_potentials_from_elements_at_0_K_eV": {"Be": -6.42, "Al": -6.37}, "in_equilibrium_with": ["O₂ gas at 1000 K and 1 bar", "solid BeAl₆O₁₀ from the Materials Project"]}, "unpaired_electrons": {"+1": 0, "0": 1, "-1": 0}, "capture_of_a_carrier": {"charge_before": 0, "captures": "electron", "zero_phonon_line_eV": 5.39, "relaxation_energy_eV": 1.5, "mean_phonon_energy_meV": 78, "huang_rhys_factor": 19.3, "classical_barrier_to_nonradiative_capture_eV": 2.51, "emission_peak_if_radiative_eV": 3.88, "emission_width_at_300_K_eV": 0.85}}, "ground_state": {"method": "r²SCAN", "program": "our DFT code", "energy_above_hull_meV_per_atom": 101, "magnetic_order": "none"}, "notes_on_the_results": {"notes": ["Aligned by the mean electrostatic potential, HSE06's valence-band top lies 0.89 eV below r²SCAN's, and its conduction-band bottom 0.02 eV above r²SCAN's, whose gap is 6.57 eV with the supercell's settings. Unless it is said below, a deep level stays put while those edges move, so its depth changes by that edge's shift.", "The level (+1/0) isn't settled, since if the localised hole comes out too deep, it comes out too near the valence band. The crossing (+1/−1) doesn't depend on that, and lies 1.24 eV above the valence-band top. At the level (0/−1) the hole is localised on a single O (one with 3 Al neighbours). Its energy is taken from the orbital that it empties, in the distorted cell with that orbital filled, since r²SCAN would spread it out, and moves with the valence-band top from r²SCAN to HSE06.", "At a charge of −1, it has 3 O at 1.63 to 1.71 Å, where Al had 6 O at 1.85 to 2.01 Å (of which 3 O are now 2.25 to 2.41 Å away), and lies 0.4 Å off the site. At a charge of +1, it has 4 O at 1.61 to 1.76 Å, where Al had 6 O at 1.85 to 2.01 Å (of which 2 O are now 2.21 to 2.36 Å away), and lies 0.5 Å off the site, and one O atom has moved 0.8 Å towards the defect's site, and two O have formed a bond of 1.52 Å. At a charge of 0 the defect has the localised hole. 67% of its orbital is on one O, with 20% on another O nearby. The first O's 3 bonds to Al, of 1.80 to 1.87 Å, lengthen by between 0.03 and 0.09 Å. The O moves 0.23 Å relative to those neighbours.", "At a charge of 0 the defect can capture an electron from the conduction-band bottom, which frees 5.39 eV. The atoms then move, by 1.9 amu^½ Å in mass-weighted distance, and give 1.50 eV to phonons, so the emission peaks at 3.88 eV. Of that relaxation, 0.46 eV is the correction for the cell's size, mostly for the ions' polarisation beyond it. The motion and its forces are only those within the cell. By the forces that set off that motion, the phonons' mean energy is 78 meV, and so the Huang–Rhys factor is 19. That makes the band 0.81 eV wide at half its height in the cold, and 0.85 eV at 300 K. The two states' parabolas cross 2.5 eV up, which is the classical barrier to capture without light. Any error in HSE06's gap passes into these energies. Stiff modes rule the phonons' mean energy, so the Huang–Rhys factor is a lower bound. In our tests in GaN, this method's emission peaks were 0.15 to 0.9 eV too low.", "These further numbers aren't settled. States at a charge of +3 and +2 aren't counted, since this method can't put a further, loosely held hole on the same footing as the trapped first one. If they are counted, then by r²SCAN's own states, at +3, +2, +1, 0 and −1, without the trapped one, (+3/+2) lies 0.51 eV above the valence-band top, and (+2/−1) lies 1.32 eV above the valence-band top.", "By this method a hole also traps itself in the perfect crystal, by 1.03 eV, so no more than the rest of its depth binds it to the defect.", "These numbers aren't settled, and are only for information. Counted from the valence-band top, the runs put the level (+1/0) at 0.38 eV.", "O₂ is taken as no richer than at 1000 K and 1 bar, and all else is at 0 K. With the Fermi level less than 1.52 eV below the conduction-band bottom its energy is below zero, so it would form until it had pushed the Fermi level back.", "The charge 0 may not be stable, since its hole moves with a band edge that may lie far beyond HSE06's. This Be has no valence electron left to give once the defect's charge is −1, so at +1 the further holes are on the host's atoms. Only the nearest neighbours are listed, so longer bonds may be left out. HSE06 often makes so wide a gap too narrow, by a few tenths of an eV or, in the widest, by over 2 eV, so levels may lie further from one edge or both than is given, and one just inside the true gap may be missed. The edges' error also passes into the formation energies of charged states, and of those with a shallow or localised carrier.", "The remaining notes are on the crystal's structure and ground state.", "The crystal lies 101 meV per atom above another structure of this formula, a measured one (COD 2300448) in space group R-3c."]}, "run_times": {"this_property": ["Our DFT code, r²SCAN single point (20 atoms, 72 k-points): 9 s on 4 vCPUs (Intel Xeon Platinum 8375C).", "Our DFT code, HSE06 single point (20 atoms, 32 k-points): 9 s on 16 vCPUs (AMD EPYC).", "Our DFT code, r²SCAN single point with band energies (20 atoms, 96 k-points, bands at 4 k-points): 6 s on 16 vCPUs (AMD EPYC).", "Our DFT code, r²SCAN DFPT Γ-point phonons, permittivity and Born charges with their ground state (20 atoms, 72 k-points, further k-points of its own for the field's response): 20 s on 16 vCPUs (AMD EPYC).", "pydefect, finite-size charge corrections, 27 runs: 2 to 3 s each on 4 vCPUs (AMD EPYC), summing to 73 s.", "Its runs, timed or not, include those on the perfect crystal, and any on an element, but not those behind its hull of competing phases."]}}